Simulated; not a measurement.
{"formula": "Tl2PaSb2S6", "space_group": "C2/m", "property": "band gap", "method": {"name": "HSE06, without phonons or spin–orbit coupling", "program": "dft", "known_error": "We have no test on such magnets, and in our tests on four magnetic dioxides of actinides HSE06 missed the measured gap by 0.3 eV on average."}, "notes": ["Spin–orbit coupling, which is left out, may narrow this gap.", "In our tests on 202 insulators with thallium, it took 0.15 eV off the gap in the median, and up to 1.0.", "HSE06 with spin–orbit coupling isn't set up here for magnets.", "Coordinates of k are in the reciprocal axes of the conventional cell.", "The remaining notes are on the crystal's structure and ground state.", "Few compounds of Pa have been made, so a missing competing phase is likelier than usual.", "A partly filled 5f shell has several states in r²SCAN, and a calculation can end in one that is up to 0.1 eV per atom above the lowest, with another gap and another ranking of the magnetic orders.", "r²SCAN puts the filled 5f levels of protactinium too high and the empty ones too low, so the real gap may be much wider than r²SCAN's.", "The ground state's two gaps alone don't show whether spin–orbit coupling has inverted the bands.", "r²SCAN+rVV10 can choose the wrong magnetic order, or give one to a crystal that really has none."], "caution": "The crystal's structure or ground state is in some doubt; see the notes after the results.", "values": {"band_gap_eV": 1.7, "gap_type": "direct", "valence_top_at": "zone-boundary point k = (0.5, 0.5, −0.5)", "conduction_bottom_at": "zone-boundary point k = (0.5, 0.5, −0.5)", "least_direct_gap_eV": 1.7, "band_gap_with_spin_orbit_eV": null}, "structure": {"cell": {"a": 6.932, "b": 12.104, "c": 7.741, "beta": 107.72}, "sites": [["Tl", "4g", 0, 0.1661, 0], ["Pa", "2c", 0, 0, 0.5], ["Sb", "4h", 0, 0.3323, 0.5], ["S", "4i", 0.2619, 0, 0.2969], ["S", "8j", 0.2316, 0.1666, 0.6994]], "relaxed_in": "r²SCAN+rVV10", "starting_structure": "a calculated one from the Alexandria database"}, "ground_state": {"method": "r²SCAN+rVV10", "program": "dft", "energy_above_hull_meV_per_atom": 77, "band_gap_eV": 0.41, "band_gap_with_spin_orbit_eV": 0.17, "magnetic_order": "ferromagnetic", "kind_of_order_is_decided_in_this_method": false}, "notes_on_the_results": {"notes": ["Both edges belong to the majority spin.", "The remaining notes are on the crystal's structure and ground state.", "The ground state's moments on protactinium are the spins alone, without the orbital moments that spin–orbit coupling brings. The real moments on protactinium, and their order, may be quite different, or they may vanish.", "The magnetic order is undecided, since the lowest states are too close to rank with confidence."]}, "run_times": {"this_property": ["HSE06 single point with band energies, 2 runs (11 atoms, 3×3×3 k-mesh, bands at 9 k-points, spin-polarised): 6.1 to 6.3 min each on 16 vCPUs (Intel Xeon).", "PBEsol+U single point, 2 runs (11 atoms, 12 k-points, spin-polarised): 15 to 20 s each on 4 vCPUs (Intel Xeon).", "PBEsol+U search for the lowest filling of the orbitals (11 atoms, 12 k-points, spin-polarised, light settings): 31 s on 4 vCPUs (Intel Xeon).", "Together these used 3.4 vCPU-hours."]}}